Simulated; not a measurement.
{"formula": "Ti4C3P", "space_group": "P6_3/mmc", "property": "plasma frequency and Fermi velocity", "method": {"name": "r²SCAN", "program": "The DFT code and BoltzTraP2 26.3.1", "known_error": "In our tests on 28 metals, its plasma frequencies missed the measured ones by 13% in the median and were mostly too high, most of all in the magnets Fe and FeSn, at 1.7 and 2.6 times the measured."}, "notes": ["BoltzTraP2 interpolated the bands from 96 irreducible k-points. The sums over the Fermi surface are at 300 K, without spin–orbit coupling. The plasma frequency is Drude's, unscreened. All electrons are taken to have one mean free path λ, which isn't calculated. Correlations that make electrons heavier are left out."], "values": {"plasma_frequency_eV": 3.63, "rms_fermi_velocity_1e5_m_per_s": 4.32, "resistivity_times_mean_free_path_1e-16_ohm_m2": 17.1, "lowest_plasma_frequency_eV": 2.34, "highest_plasma_frequency_eV": 4.12, "resistivity_times_mean_free_path_along_best_axis_1e-16_ohm_m2": 13.2, "resistivity_times_mean_free_path_along_worst_axis_1e-16_ohm_m2": 41.5}, "structure": {"cell": {"a": 3.132, "c": 21.348}, "sites": [["Ti", "4e", 0, 0, 0.1687], ["Ti", "4f", "1/3", "2/3", 0.0562], ["C", "2a", 0, 0, 0], ["C", "4f", "1/3", "2/3", 0.6174], ["P", "2c", "1/3", "2/3", 0.25]], "relaxed_in": "r²SCAN", "starting_structure": "a calculated one from the Open Quantum Materials Database"}, "ground_state": {"method": "r²SCAN", "program": "dft", "energy_above_hull_meV_per_atom": 2, "magnetic_order": "none"}, "notes_on_the_results": {"notes": ["The plasma frequency is 4.12 eV in the ab plane and 2.34 along c, with a root mean square of 3.63. On their own k-mesh, these sums have 0.31 states per eV and atom at the Fermi level.", "The resistivity times λ is 13.2 × 10⁻¹⁶ Ω m² in the ab plane and 41.5 along c, with a harmonic mean of 17.1."]}, "run_times": {"this_property": ["r²SCAN single point with band energies, 3 runs (16 atoms, 338 k-points): from 7 s (bands at 96 k-points) to 29 s (bands at 320 k-points) on 16 vCPUs, summing to 46 s.", "BoltzTraP2, band interpolation and Boltzmann transport, 2 runs (16 atoms, 8 bands): 4 s (54 irreducible k-points) and 4 s (96 irreducible k-points) on 4 vCPUs (AMD EPYC).", "Together these used 13 vCPU-minutes."]}}